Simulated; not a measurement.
{"formula": "Ag2AlSbS4", "space_group": "P1", "property": "band gap", "method": {"name": "HSE06, without phonons or spin–orbit coupling, but for the values that name the coupling", "program": "dft", "known_error": "In our tests on 80 compounds of Cu or Ag, HSE06 missed the measured gap by 0.35 eV on average, and was usually too narrow."}, "notes": ["HSE06's band edges were sought on its k-mesh, at points where the ground state's bands lie at or near their edges, and where its own levels pointed to a narrower gap. So a place that symmetry doesn't fix is usually taken from those bands, and is only rough.", "The change that spin–orbit coupling makes to the gap is from HSE06 made self-consistent with it.", "Coordinates of k are in the reciprocal axes of the conventional cell."], "caution": "The crystal's structure or ground state is in some doubt; see the notes after the results.", "structure": {"cell": {"a": 5.236, "b": 6.054, "c": 6.689, "alpha": 107.03, "beta": 114.08, "gamma": 91.05}, "sites": [["Ag", "1a", 0, 0, 0], ["Ag", "1a", 0.1955, 0.7366, 0.4715], ["Al", "1a", 0.7228, 0.2646, 0.52], ["Sb", "1a", 0.5446, 0.5144, 1.0092], ["S", "1a", 0.0645, 0.5931, 0.7588], ["S", "1a", 0.3604, 0.3904, 0.2597], ["S", "1a", 0.5554, 1.1181, 0.7234], ["S", "1a", 0.8178, 0.9659, 0.2942]], "relaxed_in": "r²SCAN", "starting_structure": "a calculated one from the Alexandria database"}, "values": {"band_gap_eV": 1.84, "gap_type": "indirect", "valence_top_at": "near k = (0.27, 0.06, −0.23)", "conduction_bottom_at": "zone-boundary point k = (0, 0, 0.5)", "least_direct_gap_eV": 2.17, "least_direct_gap_at": "near k = (0.04, 0.03, −0.17)", "band_gap_with_spin_orbit_eV": 1.79, "least_direct_gap_with_spin_orbit_eV": 2.1}, "ground_state": {"method": "r²SCAN", "program": "dft", "energy_above_hull_meV_per_atom": 92, "band_gap_eV": 1.38, "band_gap_with_spin_orbit_eV": 1.33, "magnetic_order": "none"}, "notes_on_the_results": {"notes": ["The remaining notes are on the crystal's structure and ground state.", "The crystal's relaxation moved far from the starting structure."]}, "run_times": {"this_property": ["HSE06 single point with band energies, 2 runs (8 atoms): 13 s (36 k-points, bands at 4 k-points) and 29 s (100 k-points, bands at 10 k-points) on 16 vCPUs (AMD EPYC).", "HSE06+SOC single point with band energies (8 atoms, 36 k-points, bands at 4 k-points): 89 s on 16 vCPUs (AMD EPYC).", "Together these used 35 vCPU-minutes."]}}